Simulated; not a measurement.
{"material": "amorphous Hf₀.₅Nb₀.₅O₁.₃₇N₀.₅₉ on GaN", "family": "amorphous insulators on GaN and silicon carbide", "design": {"channel": "GaN", "host": "Nb", "guest": "Hf", "share": 0.5, "nitrogen": 0.3}, "what": "one cell of amorphous Hf₀.₅Nb₀.₅O₁.₃₇N₀.₅₉", "formula": "Hf17Nb17N19O48", "method": "Quenched from the melt with the learned potential PET-MAD, which also gave the vibrations, and relaxed with its cell in r²SCAN (our DFT code). The gap with vibrations is from one snapshot, so its difference from the gap at rest is noisy. A gap is at Γ. It passes over one filled level for every 20 anions, and up to as many empty ones that are spread over fewer than ten atoms. The optical permittivity is from r²SCAN in VASP.", "check_against_measurements": {"summary": "Barriers for holes were compared with 18 photoemission values from three groups, mostly of simple oxides on GaN. A change of insulator within one group's values was 0.63 eV off, against 1.03 eV for predicting no change, but among the metal oxides alone it was hardly better than predicting no change. Barriers for electrons failed the same check (1.6 eV off, no better than no change), and oxynitrides, the interface's own dipole and the other properties are unchecked.", "properties": {"barrier for holes": {"bar": "missed, with an error in a change of 0.63 eV, where 0.5 was allowed and predicting no change gives 1.03", "least_change_taken_as_resolved": "0.65 eV"}}, "failed": {"barrier for electrons": "an error in a change of 1.63 eV, against a bar of 0.50 and 1.60 for predicting no change"}}, "known_limit": "Against 12 measured cases on GaN and SiC, ten of this method's conduction edges were within about 0.8 eV, as often high as low. MgO's was about 3 eV too low, and that of an oxide of Al and Ti 1.5 eV too high. So a change in the barrier for electrons between insulators was no better than predicting none.", "caveats": ["By our own rule, a cell is partly crystallised if its cations' strongest Bragg peak is over half a perfect crystal's. Glassy ones have 0.15 to 0.4 of it, and some lie between.", "The hybrid's gaps of these glasses can miss those of real films by about 2 eV either way. Silica's is 9.9 eV against a measured 8.9 (Afanas'ev and Stesmans, 2000), and MgO's barriers on GaN are 2.3 eV for holes and 0.1 for electrons, against a measured 1.2 and 2.8 (Supardan and colleagues, 2019)."], "quench_ps": 13.8, "partly_crystallised": false, "gap_ev": {"r2scan": 2.888, "hse06": 3.706, "dielectric_dependent_pbe0": 4.178, "dielectric_dependent_pbe0_with_vibrations": 4.059}, "cations": {"Hf": {"anions_around": 5.941, "median_bond_angstrom": 2.109}, "Nb": {"anions_around": 5.235, "median_bond_angstrom": 1.975}}, "largest_force_left_ev_angstrom": 0.15, "structure_from_learned_potential": {"lattice_angstrom": [[11.654, 0.0, 0.0], [0.0, 11.654, 0.0], [0.0, 0.0, 11.654]], "sites_fractional": [["O", 0.3576, 0.7246, 0.15], ["N", 0.1127, 0.7198, 0.6571], ["O", 0.9208, 0.9978, 0.3914], ["N", 0.2614, 0.8067, 0.3442], ["Nb", 0.0485, 0.1365, 0.6921], ["Nb", 0.4391, 0.716, 0.8119], ["N", 0.4887, 0.1935, 0.5468], ["Nb", 0.6616, 0.7794, 0.6691], ["O", 0.8017, 0.854, 0.0691], ["O", 0.8881, 0.4702, 0.7656], ["Hf", 0.5058, 0.9962, 0.85], ["O", 0.7188, 0.5233, 0.9112], ["Nb", 0.6996, 0.8632, 0.9461], ["O", 0.1697, 0.1162, 0.7878], ["N", 0.3168, 0.7366, 0.9155], ["Hf", 0.4082, 0.2894, 0.4067], ["Hf", 0.9677, 0.8542, 0.0031], ["Nb", 0.1293, 0.08, 0.1241], ["N", 0.9181, 0.661, 0.9909], ["Hf", 0.0212, 0.546, 0.6762], ["O", 0.5937, 0.2761, 0.375], ["Nb", 0.2916, 0.9585, 0.2955], ["O", 0.3249, 0.2803, 0.8294], ["Hf", 0.1135, 0.3986, 0.2535], ["O", 0.4222, 0.4513, 0.4345], ["O", 0.8997, 0.7941, 0.4493], ["O", 0.0712, 0.1641, 0.5177], ["O", 0.742, 0.5721, 0.4236], ["N", 0.3317, 0.6696, 0.6928], ["N", 0.9124, 0.1595, 0.783], ["O", 0.3085, 0.6389, 0.4666], ["N", 0.4659, 0.1346, 0.9619], ["N", 0.6836, 0.0105, 0.8588], ["Hf", 0.9, 0.6422, 0.1624], ["N", 0.5302, 0.8573, 0.9668], ["O", 0.6369, 0.6142, 0.6736], ["O", 0.9955, 0.984, 0.6658], ["O", 0.3282, 0.9678, 0.8991], ["O", 0.3212, 0.8909, 0.5904], ["N", 0.4631, 0.4215, 0.6868], ["Nb", 0.2396, 0.7654, 0.549], ["Nb", 0.6589, 0.6891, 0.3446], ["Hf", 0.115, 0.3437, 0.522], ["Hf", 0.7542, 0.9267, 0.4473], ["N", 0.5236, 0.8553, 0.7161], ["O", 0.8761, 0.1571, 0.2279], ["O", 0.7801, 0.3269, 0.5325], ["Nb", 0.833, 0.6148, 0.8597], ["O", 0.6534, 0.7712, 0.5006], ["Hf", 0.446, 0.0128, 0.5702], ["Nb", 0.4019, 0.2715, 0.6809], ["O", 0.1747, 0.4908, 0.6028], ["O", 0.6063, 0.002, 0.5216], ["O", 0.1033, 0.8574, 0.4966], ["O", 0.741, 0.1444, 0.6499], ["O", 0.2152, 0.9313, 0.1214], ["N", 0.2526, 0.1586, 0.0531], ["O", 0.0125, 0.0196, 0.0384], ["Nb", 0.1827, 0.7007, 0.8167], ["Hf", 0.962, 0.8203, 0.6104], ["O", 0.4177, 0.09, 0.7263], ["O", 0.2336, 0.5363, 0.2437], ["O", 0.7401, 0.6414, 0.2097], ["Hf", 0.0251, 0.8711, 0.3456], ["N", 0.4185, 0.9841, 0.1816], ["O", 0.0868, 0.2349, 0.1953], ["O", 0.5025, 0.6552, 0.3184], ["O", 0.9982, 0.3276, 0.3775], ["Hf", 0.0029, 0.1492, 0.3481], ["Nb", 0.6549, 0.1858, 0.5096], ["O", 0.3564, 0.0408, 0.4192], ["O", 0.0939, 0.8081, 0.8961], ["O", 0.1123, 0.5619, 0.8311], ["O", 0.6854, 0.3383, 0.7725], ["O", 0.3991, 0.2402, 0.2381], ["Nb", 0.8151, 0.0204, 0.7576], ["O", 0.9757, 0.4873, 0.5195], ["N", 0.7223, 0.7461, 0.8357], ["Hf", 0.3456, 0.5033, 0.5807], ["N", 0.7334, 0.1056, 0.3916], ["Nb", 0.457, 0.135, 0.1282], ["O", 0.7005, 0.8436, 0.3086], ["O", 0.978, 0.5131, 0.2452], ["O", 0.7784, 0.3626, 0.2749], ["O", 0.2169, 0.3422, 0.3723], ["N", 0.7897, 0.8965, 0.6355], ["Nb", 0.7277, 0.2104, 0.2615], ["Hf", 0.8447, 0.4392, 0.4134], ["Nb", 0.303, 0.1384, 0.903], ["Hf", 0.6011, 0.486, 0.7788], ["O", 0.9908, 0.7867, 0.1945], ["Hf", 0.8325, 0.3053, 0.7057], ["O", 0.6197, 0.1603, 0.1519], ["O", 0.8845, 0.9122, 0.8658], ["N", 0.2903, 0.3083, 0.5747], ["O", 0.4959, 0.5827, 0.8742], ["O", 0.9033, 0.6791, 0.7034], ["Hf", 0.3627, 0.8614, 0.0392], ["O", 0.0242, 0.312, 0.6696], ["Nb", 0.3352, 0.655, 0.2883], ["N", 0.1261, 0.0273, 0.2943]]}, "structure_after_r2scan": {"lattice_angstrom": [[11.795, 0.017, -0.215], [0.017, 11.221, 0.11], [-0.215, 0.11, 11.721]], "sites_fractional": [["O", 0.361, 0.7723, 0.1824], ["N", 0.1255, 0.7492, 0.7192], ["O", 0.9366, 0.9958, 0.3974], ["N", 0.2056, 0.7902, 0.3126], ["Nb", 0.0517, 0.1263, 0.692], ["Nb", 0.4355, 0.7097, 0.8106], ["N", 0.487, 0.1774, 0.5146], ["Nb", 0.6604, 0.7733, 0.6638], ["O", 0.807, 0.8378, 0.0772], ["O", 0.8863, 0.4387, 0.7877], ["Hf", 0.514, 0.0046, 0.8426], ["O", 0.6986, 0.4943, 0.8967], ["Nb", 0.7049, 0.8515, 0.9444], ["O", 0.172, 0.1058, 0.7909], ["N", 0.3198, 0.7313, 0.9235], ["Hf", 0.4404, 0.3127, 0.386], ["Hf", 0.9714, 0.8916, 0.0359], ["Nb", 0.1485, 0.1118, 0.124], ["N", 0.8921, 0.6121, 0.0045], ["Hf", 0.0284, 0.5072, 0.714], ["O", 0.609, 0.2973, 0.3765], ["Nb", 0.2857, 0.9288, 0.2717], ["O", 0.3227, 0.2824, 0.7866], ["Hf", 0.0986, 0.4412, 0.2623], ["O", 0.3904, 0.4831, 0.3876], ["O", 0.9009, 0.7855, 0.4545], ["O", 0.0719, 0.1637, 0.5228], ["O", 0.7304, 0.5667, 0.4215], ["N", 0.3487, 0.6539, 0.6847], ["N", 0.9174, 0.1494, 0.7795], ["O", 0.2994, 0.6723, 0.4703], ["N", 0.4718, 0.1521, 0.945], ["N", 0.6894, 0.0029, 0.854], ["Hf", 0.8656, 0.6625, 0.1619], ["N", 0.5373, 0.8534, 0.9599], ["O", 0.6485, 0.6009, 0.6677], ["O", 0.9983, 0.9691, 0.6656], ["O", 0.3414, 0.9756, 0.8915], ["O", 0.3066, 0.913, 0.6162], ["N", 0.4607, 0.4162, 0.6357], ["Nb", 0.2421, 0.7695, 0.6028], ["Nb", 0.6465, 0.6889, 0.3416], ["Hf", 0.1066, 0.3508, 0.5248], ["Hf", 0.7686, 0.9197, 0.4464], ["N", 0.5221, 0.8479, 0.7087], ["O", 0.8833, 0.1577, 0.2268], ["O", 0.7904, 0.319, 0.5276], ["Nb", 0.8202, 0.5866, 0.8658], ["O", 0.6534, 0.7679, 0.4992], ["Hf", 0.4568, 0.9921, 0.5566], ["Nb", 0.3956, 0.2627, 0.6409], ["O", 0.1771, 0.4874, 0.631], ["O", 0.6202, 0.9928, 0.5224], ["O", 0.103, 0.8018, 0.5095], ["O", 0.7459, 0.1286, 0.6435], ["O", 0.2196, 0.9529, 0.1032], ["N", 0.2671, 0.1877, 0.0409], ["O", 0.0191, 0.0626, 0.0439], ["Nb", 0.1659, 0.6982, 0.8715], ["Hf", 0.9652, 0.7959, 0.6216], ["O", 0.436, 0.0903, 0.7069], ["O", 0.2269, 0.5526, 0.2103], ["O", 0.7075, 0.6378, 0.2023], ["Hf", 0.0383, 0.8552, 0.3545], ["N", 0.4224, 0.0063, 0.1613], ["O", 0.1089, 0.2577, 0.2128], ["O", 0.4911, 0.673, 0.3266], ["O", 0.9977, 0.33, 0.3808], ["Hf", 0.0136, 0.147, 0.3465], ["Nb", 0.6588, 0.1772, 0.5023], ["O", 0.3792, 0.9604, 0.4033], ["O", 0.0843, 0.7868, 0.9718], ["O", 0.1158, 0.5418, 0.8644], ["O", 0.6733, 0.319, 0.7433], ["O", 0.3965, 0.2533, 0.2386], ["Nb", 0.8218, 0.0069, 0.7582], ["O", 0.969, 0.4882, 0.5431], ["N", 0.7216, 0.7364, 0.8342], ["Hf", 0.3243, 0.5065, 0.5497], ["N", 0.7355, 0.1036, 0.3849], ["Nb", 0.4557, 0.1567, 0.1156], ["O", 0.7079, 0.8441, 0.3079], ["O", 0.9567, 0.5429, 0.2676], ["O", 0.7874, 0.3711, 0.2724], ["O", 0.1685, 0.4708, 0.4082], ["N", 0.7993, 0.8779, 0.6415], ["Nb", 0.7382, 0.2171, 0.2549], ["Hf", 0.8516, 0.4483, 0.4174], ["Nb", 0.3123, 0.1526, 0.8915], ["Hf", 0.5886, 0.4691, 0.7567], ["O", 0.9798, 0.8015, 0.1994], ["Hf", 0.8277, 0.2932, 0.6994], ["O", 0.6195, 0.1854, 0.1484], ["O", 0.8905, 0.9099, 0.8838], ["N", 0.2867, 0.3061, 0.5261], ["O", 0.4923, 0.5664, 0.8597], ["O", 0.9191, 0.6538, 0.7227], ["Hf", 0.3781, 0.8686, 0.0345], ["O", 0.0335, 0.3131, 0.6806], ["Nb", 0.319, 0.6539, 0.3003], ["N", 0.1402, 0.0284, 0.2897]]}, "run_times": ["r²SCAN and HSE06 on the channel's crystal in our DFT code (4 atoms): 11 s on 16 vCPUs (Intel Xeon).", "melt, quench and vibrations of the glass with PET-MAD, 6 runs (101 atoms): 1,695 to 5,231 s each on 4 vCPUs (AMD EPYC).", "r²SCAN relaxation of the glass in our DFT code, 6 runs (101 atoms): 303 to 1,516 s each on 16 vCPUs (Intel Xeon).", "levels of the glass in our DFT code, once with HSE06 and twice with dielectric-dependent PBE0, 6 runs (101 atoms): 376 to 918 s each on 16 vCPUs (Intel Xeon).", "melt and quench of the insulator on the channel with PET-MAD, 10 runs (282 atoms): 659 to 2,137 s each on 16 vCPUs (AMD EPYC, Intel Xeon).", "r²SCAN relaxation of the stack in our DFT code, 10 runs (372 atoms): 440 to 1,296 s each on 16 vCPUs (Intel Xeon)."]}